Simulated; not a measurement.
{"material": "amorphous Sc₀.₈B₀.₂O₁.₅ on GaN", "family": "amorphous insulators on GaN and silicon carbide", "design": {"channel": "GaN", "host": "Sc", "guest": "B", "share": 0.2, "nitrogen": 0}, "what": "one periodic stack of amorphous Sc₀.₈B₀.₂O₁.₅ and GaN(0001), with two interfaces", "formula": "Ga120Sc37B9H18N120O78", "method": "Quenched from the melt with the learned potential PET-MAD, and partly relaxed in r²SCAN with the channel's inner planes held. The barriers use this stack's line-up, HSE06 edges for the channel, and dielectric-dependent PBE0 edges for the vibrating glass. The channel is two mirrored halves, whose backs are capped with hydrogen and face each other across a gap.", "check_against_measurements": {"summary": "Barriers for holes were compared with 18 photoemission values from three groups, mostly of simple oxides on GaN. A change of insulator within one group's values was 0.63 eV off, against 1.03 eV for predicting no change, but among the metal oxides alone it was hardly better than predicting no change. Barriers for electrons failed the same check (1.6 eV off, no better than no change), and oxynitrides, the interface's own dipole and the other properties are unchecked.", "properties": {"barrier for holes": {"bar": "missed, with an error in a change of 0.63 eV, where 0.5 was allowed and predicting no change gives 1.03", "least_change_taken_as_resolved": "0.65 eV"}}, "failed": {"barrier for electrons": "an error in a change of 1.63 eV, against a bar of 0.50 and 1.60 for predicting no change"}}, "known_limit": "Against 12 measured cases on GaN and SiC, ten of this method's conduction edges were within about 0.8 eV, as often high as low. MgO's was about 3 eV too low, and that of an oxide of Al and Ti 1.5 eV too high. So a change in the barrier for electrons between insulators was no better than predicting none.", "caveats": ["By our own rule, a cell is partly crystallised if its cations' strongest Bragg peak is over half a perfect crystal's. Glassy ones have 0.15 to 0.4 of it, and some lie between.", "The hybrid's gaps of these glasses can miss those of real films by about 2 eV either way. Silica's is 9.9 eV against a measured 8.9 (Afanas'ev and Stesmans, 2000), and MgO's barriers on GaN are 2.3 eV for holes and 0.1 for electrons, against a measured 1.2 and 2.8 (Supardan and colleagues, 2019)."], "quench_ps": 13.8, "partly_crystallised": false, "strongest_bragg_peak_of_the_cations": 0.323, "barriers_ev": {"electrons": 2.309, "holes": 0.969}, "r2scan_gap_at_one_k_point_ev": 1.974, "largest_force_left_ev_angstrom": 0.39, "structure_from_learned_potential": {"lattice_angstrom": [[9.567, 5.524, 0.0], [-9.567, 5.524, 0.0], [0.0, 0.0, 46.485]], "sites_fractional": [["Ga", 0.9989, 0.497, 0.6047], ["Ga", 0.1761, 0.8356, 0.6053], ["Ga", 0.0053, 0.001, 0.6041], ["Ga", 0.1704, 0.3356, 0.6041], ["Ga", 0.3344, 0.6691, 0.6039], ["Ga", 0.3319, 0.1653, 0.6026], ["Ga", 0.5011, 0.5018, 0.6067], ["Ga", 0.6664, 0.834, 0.5977], ["Ga", 0.5054, 0.0114, 0.6042], ["Ga", 0.6659, 0.3385, 0.6054], ["Ga", 0.836, 0.6716, 0.6017], ["Ga", 0.8355, 0.1714, 0.6026], ["N", 0.1656, 0.6641, 0.5908], ["N", 0.336, 0.0003, 0.5892], ["N", 0.1666, 0.169, 0.5893], ["N", 0.3372, 0.5037, 0.5906], ["N", 0.5014, 0.8392, 0.5904], ["N", 0.4999, 0.3368, 0.5904], ["N", 0.6649, 0.6669, 0.5892], ["N", 0.8354, 0.0019, 0.5909], ["N", 0.6708, 0.1751, 0.5898], ["N", 0.8342, 0.5014, 0.5905], ["N", 0.0074, 0.8357, 0.5898], ["N", 0.0041, 0.3345, 0.5898], ["Ga", 0.1658, 0.6662, 0.5483], ["Ga", 0.3331, 0.9996, 0.5477], ["Ga", 0.167, 0.1674, 0.5477], ["Ga", 0.3342, 0.5001, 0.5484], ["Ga", 0.4985, 0.8341, 0.5473], ["Ga", 0.5003, 0.3341, 0.5483], ["Ga", 0.6656, 0.6647, 0.547], ["Ga", 0.8353, 0.0016, 0.5473], ["Ga", 0.6667, 0.1682, 0.5479], ["Ga", 0.8334, 0.4991, 0.5481], ["Ga", 0.0021, 0.834, 0.5479], ["Ga", 0.0015, 0.3343, 0.5478], ["N", 0.0, 0.5, 0.5339], ["N", 0.1667, 0.8333, 0.5339], ["N", 0.0, 0.0, 0.5339], ["N", 0.1667, 0.3333, 0.5339], ["N", 0.3333, 0.6667, 0.5339], ["N", 0.3333, 0.1667, 0.5339], ["N", 0.5, 0.5, 0.5339], ["N", 0.6667, 0.8333, 0.5339], ["N", 0.5, 0.0, 0.5339], ["N", 0.6667, 0.3333, 0.5339], ["N", 0.8333, 0.6667, 0.5339], ["N", 0.8333, 0.1667, 0.5339], ["Ga", 0.0, 0.5, 0.4918], ["Ga", 0.1667, 0.8333, 0.4918], ["Ga", 0.0, 0.0, 0.4918], ["Ga", 0.1667, 0.3333, 0.4918], ["Ga", 0.3333, 0.6667, 0.4918], ["Ga", 0.3333, 0.1667, 0.4918], ["Ga", 0.5, 0.5, 0.4918], ["Ga", 0.6667, 0.8333, 0.4918], ["Ga", 0.5, 0.0, 0.4918], ["Ga", 0.6667, 0.3333, 0.4918], ["Ga", 0.8333, 0.6667, 0.4918], ["Ga", 0.8333, 0.1667, 0.4918], ["N", 0.1667, 0.6667, 0.4781], ["N", 0.3333, 1.0, 0.4781], ["N", 0.1667, 0.1667, 0.4781], ["N", 0.3333, 0.5, 0.4781], ["N", 0.5, 0.8333, 0.4781], ["N", 0.5, 0.3333, 0.4781], ["N", 0.6667, 0.6667, 0.4781], ["N", 0.8333, 1.0, 0.4781], ["N", 0.6667, 0.1667, 0.4781], ["N", 0.8333, 0.5, 0.4781], ["N", 0.0, 0.8333, 0.4781], ["N", 1.0, 0.3333, 0.4781], ["Ga", 0.1667, 0.6667, 0.436], ["Ga", 0.3333, 1.0, 0.436], ["Ga", 0.1667, 0.1667, 0.436], ["Ga", 0.3333, 0.5, 0.436], ["Ga", 0.5, 0.8333, 0.436], ["Ga", 0.5, 0.3333, 0.436], ["Ga", 0.6667, 0.6667, 0.436], ["Ga", 0.8333, 1.0, 0.436], ["Ga", 0.6667, 0.1667, 0.436], ["Ga", 0.8333, 0.5, 0.436], ["Ga", 0.0, 0.8333, 0.436], ["Ga", 1.0, 0.3333, 0.436], ["N", 0.0, 0.5, 0.4222], ["N", 0.1667, 0.8333, 0.4222], ["N", 0.0, 0.0, 0.4222], ["N", 0.1667, 0.3333, 0.4222], ["N", 0.3333, 0.6667, 0.4222], ["N", 0.3333, 0.1667, 0.4222], ["N", 0.5, 0.5, 0.4222], ["N", 0.6667, 0.8333, 0.4222], ["N", 0.5, 0.0, 0.4222], ["N", 0.6667, 0.3333, 0.4222], ["N", 0.8333, 0.6667, 0.4222], ["N", 0.8333, 0.1667, 0.4222], ["Ga", 0.0, 0.5, 0.3801], ["Ga", 0.1667, 0.8333, 0.3801], ["Ga", 0.0, 0.0, 0.3801], ["Ga", 0.1667, 0.3333, 0.3801], ["Ga", 0.3333, 0.6667, 0.3801], ["Ga", 0.3333, 0.1667, 0.3801], ["Ga", 0.5, 0.5, 0.3801], ["Ga", 0.6667, 0.8333, 0.3801], ["Ga", 0.5, 0.0, 0.3801], ["Ga", 0.6667, 0.3333, 0.3801], ["Ga", 0.8333, 0.6667, 0.3801], ["Ga", 0.8333, 0.1667, 0.3801], ["N", 0.1667, 0.6667, 0.3663], ["N", 0.3333, 1.0, 0.3663], ["N", 0.1667, 0.1667, 0.3663], ["N", 0.3333, 0.5, 0.3663], ["N", 0.5, 0.8333, 0.3663], ["N", 0.5, 0.3333, 0.3663], ["N", 0.6667, 0.6667, 0.3663], ["N", 0.8333, 1.0, 0.3663], ["N", 0.6667, 0.1667, 0.3663], ["N", 0.8333, 0.5, 0.3663], ["N", 0.0, 0.8333, 0.3663], ["N", 1.0, 0.3333, 0.3663], ["H", 0.3333, 1.0, 0.3444], ["H", 0.1667, 0.1667, 0.3444], ["H", 0.3333, 0.5, 0.3444], ["H", 0.5, 0.8333, 0.3444], ["H", 0.6667, 0.6667, 0.3444], ["H", 0.6667, 0.1667, 0.3444], ["H", 0.8333, 0.5, 0.3444], ["H", 0.0, 0.8333, 0.3444], ["H", 1.0, 0.3333, 0.3444], ["Ga", 0.9987, 0.4977, 0.001], ["Ga", 0.1655, 0.829, 0.0017], ["Ga", 0.9997, 0.9987, 0.0008], ["Ga", 0.167, 0.3292, 0.0015], ["Ga", 0.334, 0.6633, 0.0023], ["Ga", 0.3349, 0.1634, 0.0006], ["Ga", 0.4989, 0.4941, 0.9981], ["Ga", 0.6687, 0.8299, 0.0008], ["Ga", 0.5005, 0.9978, 0.0001], ["Ga", 0.6652, 0.3321, 0.998], ["Ga", 0.829, 0.6672, 0.0001], ["Ga", 0.8335, 0.1641, 0.9993], ["N", 0.165, 0.6629, 0.015], ["N", 0.3337, 0.9964, 0.0142], ["N", 0.1683, 0.1636, 0.0145], ["N", 0.3353, 0.4961, 0.0141], ["N", 0.503, 0.8328, 0.0138], ["N", 0.5008, 0.3301, 0.0136], ["N", 0.6619, 0.6612, 0.0139], ["N", 0.8327, 0.9986, 0.014], ["N", 0.6673, 0.1668, 0.0128], ["N", 0.8306, 0.4997, 0.0126], ["N", 0.9971, 0.8299, 0.0139], ["N", 0.9988, 0.3304, 0.0139], ["Ga", 0.1663, 0.6661, 0.0565], ["Ga", 0.3337, 0.9999, 0.0561], ["Ga", 0.1672, 0.1663, 0.0562], ["Ga", 0.3343, 0.4993, 0.056], ["Ga", 0.5009, 0.8338, 0.056], ["Ga", 0.5006, 0.3333, 0.0555], ["Ga", 0.6656, 0.6654, 0.0558], ["Ga", 0.8334, 0.0002, 0.0559], ["Ga", 0.667, 0.1673, 0.0553], ["Ga", 0.8324, 0.4998, 0.0554], ["Ga", 0.9994, 0.8328, 0.056], ["Ga", 0.9997, 0.3327, 0.0559], ["N", 0.0, 0.5, 0.0696], ["N", 0.1667, 0.8333, 0.0696], ["N", 0.0, 0.0, 0.0696], ["N", 0.1667, 0.3333, 0.0696], ["N", 0.3333, 0.6667, 0.0696], ["N", 0.3333, 0.1667, 0.0696], ["N", 0.5, 0.5, 0.0696], ["N", 0.6667, 0.8333, 0.0696], ["N", 0.5, 0.0, 0.0696], ["N", 0.6667, 0.3333, 0.0696], ["N", 0.8333, 0.6667, 0.0696], ["N", 0.8333, 0.1667, 0.0696], ["Ga", 0.0, 0.5, 0.1117], ["Ga", 0.1667, 0.8333, 0.1117], ["Ga", 0.0, 0.0, 0.1117], ["Ga", 0.1667, 0.3333, 0.1117], ["Ga", 0.3333, 0.6667, 0.1117], ["Ga", 0.3333, 0.1667, 0.1117], ["Ga", 0.5, 0.5, 0.1117], ["Ga", 0.6667, 0.8333, 0.1117], ["Ga", 0.5, 0.0, 0.1117], ["Ga", 0.6667, 0.3333, 0.1117], ["Ga", 0.8333, 0.6667, 0.1117], ["Ga", 0.8333, 0.1667, 0.1117], ["N", 0.1667, 0.6667, 0.1255], ["N", 0.3333, 1.0, 0.1255], ["N", 0.1667, 0.1667, 0.1255], ["N", 0.3333, 0.5, 0.1255], ["N", 0.5, 0.8333, 0.1255], ["N", 0.5, 0.3333, 0.1255], ["N", 0.6667, 0.6667, 0.1255], ["N", 0.8333, 1.0, 0.1255], ["N", 0.6667, 0.1667, 0.1255], ["N", 0.8333, 0.5, 0.1255], ["N", 0.0, 0.8333, 0.1255], ["N", 1.0, 0.3333, 0.1255], ["Ga", 0.1667, 0.6667, 0.1676], ["Ga", 0.3333, 1.0, 0.1676], ["Ga", 0.1667, 0.1667, 0.1676], ["Ga", 0.3333, 0.5, 0.1676], ["Ga", 0.5, 0.8333, 0.1676], ["Ga", 0.5, 0.3333, 0.1676], ["Ga", 0.6667, 0.6667, 0.1676], ["Ga", 0.8333, 1.0, 0.1676], ["Ga", 0.6667, 0.1667, 0.1676], ["Ga", 0.8333, 0.5, 0.1676], ["Ga", 0.0, 0.8333, 0.1676], ["Ga", 1.0, 0.3333, 0.1676], ["N", 0.0, 0.5, 0.1814], ["N", 0.1667, 0.8333, 0.1814], ["N", 0.0, 0.0, 0.1814], ["N", 0.1667, 0.3333, 0.1814], ["N", 0.3333, 0.6667, 0.1814], ["N", 0.3333, 0.1667, 0.1814], ["N", 0.5, 0.5, 0.1814], ["N", 0.6667, 0.8333, 0.1814], ["N", 0.5, 0.0, 0.1814], ["N", 0.6667, 0.3333, 0.1814], ["N", 0.8333, 0.6667, 0.1814], ["N", 0.8333, 0.1667, 0.1814], ["Ga", 0.0, 0.5, 0.2235], ["Ga", 0.1667, 0.8333, 0.2235], ["Ga", 0.0, 0.0, 0.2235], ["Ga", 0.1667, 0.3333, 0.2235], ["Ga", 0.3333, 0.6667, 0.2235], ["Ga", 0.3333, 0.1667, 0.2235], ["Ga", 0.5, 0.5, 0.2235], ["Ga", 0.6667, 0.8333, 0.2235], ["Ga", 0.5, 0.0, 0.2235], ["Ga", 0.6667, 0.3333, 0.2235], ["Ga", 0.8333, 0.6667, 0.2235], ["Ga", 0.8333, 0.1667, 0.2235], ["N", 0.1667, 0.6667, 0.2373], ["N", 0.3333, 1.0, 0.2373], ["N", 0.1667, 0.1667, 0.2373], ["N", 0.3333, 0.5, 0.2373], ["N", 0.5, 0.8333, 0.2373], ["N", 0.5, 0.3333, 0.2373], ["N", 0.6667, 0.6667, 0.2373], ["N", 0.8333, 1.0, 0.2373], ["N", 0.6667, 0.1667, 0.2373], ["N", 0.8333, 0.5, 0.2373], ["N", 0.0, 0.8333, 0.2373], ["N", 1.0, 0.3333, 0.2373], ["H", 0.3333, 1.0, 0.2592], ["H", 0.1667, 0.1667, 0.2592], ["H", 0.3333, 0.5, 0.2592], ["H", 0.5, 0.8333, 0.2592], ["H", 0.6667, 0.6667, 0.2592], ["H", 0.6667, 0.1667, 0.2592], ["H", 0.8333, 0.5, 0.2592], ["H", 0.0, 0.8333, 0.2592], ["H", 1.0, 0.3333, 0.2592], ["Sc", 0.2503, 0.2154, 0.8316], ["Sc", 0.997, 0.1502, 0.9332], ["O", 0.061, 0.9214, 0.6979], ["O", 0.8287, 0.6545, 0.768], ["B", 0.2016, 0.8898, 0.894], ["Sc", 0.6042, 0.8132, 0.7117], ["O", 0.6007, 0.883, 0.671], ["O", 0.8059, 0.4061, 0.7901], ["O", 0.3215, 0.6587, 0.9634], ["O", 0.3941, 0.8031, 0.7095], ["O", 0.5945, 0.2266, 0.7481], ["Sc", 0.4616, 0.6597, 0.8915], ["O", 0.1266, 0.8344, 0.7596], ["B", 0.5039, 0.3359, 0.8802], ["B", 0.409, 0.4293, 0.7762], ["O", 0.0017, 0.0172, 0.8531], ["O", 0.8284, 0.6924, 0.6403], ["O", 0.6659, 0.329, 0.9571], ["Sc", 0.7219, 0.7563, 0.7709], ["O", 0.0474, 0.7036, 0.8178], ["Sc", 0.0545, 0.8703, 0.8385], ["O", 0.3416, 0.1565, 0.9604], ["O", 0.0229, 0.9981, 0.643], ["O", 0.0109, 0.3343, 0.9147], ["O", 0.7511, 0.766, 0.7267], ["Sc", 0.9936, 0.6019, 0.7788], ["O", 0.3077, 0.4738, 0.9118], ["Sc", 0.3397, 0.8141, 0.9375], ["B", 0.8868, 0.3204, 0.6556], ["B", 0.8806, 0.3368, 0.7953], ["Sc", 0.849, 0.5439, 0.8677], ["O", 0.0984, 0.1866, 0.796], ["O", 0.3145, 0.454, 0.7603], ["O", 0.6679, 0.1577, 0.9155], ["O", 0.6497, 0.356, 0.6455], ["O", 0.8337, 0.1584, 0.9591], ["O", 0.8467, 0.5087, 0.9134], ["Sc", 0.9823, 0.5071, 0.6972], ["Sc", 0.1877, 0.4107, 0.8004], ["Sc", 0.9138, 0.0848, 0.8193], ["O", 0.6815, 0.0197, 0.7205], ["O", 0.3192, 0.9729, 0.9118], ["O", 0.4799, 0.3056, 0.9113], ["Sc", 0.1689, 0.172, 0.6655], ["Sc", 0.6581, 0.4884, 0.9276], ["B", 0.2408, 0.8171, 0.7616], ["O", 0.8815, 0.7318, 0.8639], ["O", 0.6076, 0.7239, 0.8604], ["O", 0.2021, 0.8553, 0.8661], ["O", 0.0154, 0.511, 0.8623], ["Sc", 0.4562, 0.4186, 0.7194], ["O", 0.2155, 0.6799, 0.76], ["O", 0.1891, 0.3414, 0.6442], ["O", 0.3705, 0.382, 0.8037], ["Sc", 0.0158, 0.821, 0.6603], ["Sc", 0.0836, 0.0101, 0.7788], ["O", 0.1887, 0.8269, 0.6453], ["O", 0.4001, 0.2705, 0.8619], ["Sc", 0.6976, 0.5362, 0.6665], ["O", 0.1684, 0.6553, 0.9189], ["O", 0.6395, 0.442, 0.8772], ["O", 0.8046, 0.6769, 0.9587], ["O", 0.1618, 0.8265, 0.9619], ["Sc", 0.3312, 0.5196, 0.6651], ["Sc", 0.3279, 0.3287, 0.9354], ["O", 0.298, 0.6241, 0.8694], ["Sc", 0.7079, 0.4227, 0.7525], ["Sc", 0.1706, 0.4951, 0.9406], ["Sc", 0.1378, 0.4299, 0.8767], ["Sc", 0.6724, 0.9861, 0.9313], ["O", 0.5032, 0.4701, 0.9589], ["O", 0.1719, 0.523, 0.6965], ["O", 0.5303, 0.4537, 0.7627], ["O", 0.9175, 0.6482, 0.6878], ["O", 0.7385, 0.9456, 0.8434], ["O", 0.1522, 0.3304, 0.8434], ["Sc", 0.9264, 0.7466, 0.7277], ["Sc", 0.8285, 0.8818, 0.8753], ["O", 0.8916, 0.9113, 0.7959], ["Sc", 0.306, 0.6136, 0.7282], ["O", 0.5128, 0.0389, 0.6431], ["O", 0.3444, 0.6793, 0.6436], ["O", 0.9672, 0.4517, 0.6443], ["O", 0.4438, 0.5786, 0.7028], ["Sc", 0.4742, 0.2073, 0.6681], ["O", 0.0002, 0.9793, 0.7405], ["O", 0.1691, 0.327, 0.9617], ["O", 0.0505, 0.134, 0.7001], ["O", 0.5928, 0.7716, 0.8091], ["O", 0.6749, 0.6828, 0.9192], ["O", 0.9913, 0.4928, 0.961], ["O", 0.3506, 0.2671, 0.6916], ["O", 0.5119, 0.5218, 0.6465], ["Sc", 0.8351, 0.3243, 0.9332], ["O", 0.022, 0.4275, 0.7885], ["O", 0.4985, 0.8267, 0.9141], ["O", 0.9247, 0.5336, 0.7363], ["O", 0.5235, 0.7423, 0.7541], ["O", 0.8355, 0.9975, 0.9105], ["O", 0.2784, 0.6225, 0.8121], ["B", 0.7232, 0.7335, 0.9462], ["O", 0.8345, 0.1916, 0.6424], ["Sc", 0.5017, 0.1495, 0.9337], ["Sc", 0.3954, 0.8573, 0.6675], ["B", 0.6392, 0.8103, 0.8367], ["Sc", 0.1822, 0.6746, 0.843], ["O", 0.6379, 0.4518, 0.7064], ["Sc", 0.1636, 0.002, 0.9397], ["Sc", 0.5228, 0.0399, 0.7353], ["O", 0.0751, 0.8459, 0.9087], ["O", 0.0114, 0.0081, 0.9617], ["O", 0.2002, 0.0275, 0.8149], ["O", 0.8476, 0.3085, 0.6841], ["O", 0.6904, 0.8228, 0.9605], ["O", 0.3775, 0.9142, 0.7691], ["B", 0.0369, 0.0193, 0.7126], ["Sc", 0.4258, 0.7621, 0.787], ["O", 0.3184, 0.1503, 0.6416], ["Sc", 0.6849, 0.0842, 0.6789], ["Sc", 0.0124, 0.6678, 0.9347], ["O", 0.1669, 0.1576, 0.9173], ["O", 0.4988, 0.0764, 0.6939], ["O", 0.8392, 0.2113, 0.8073], ["O", 0.4993, 0.9912, 0.9598]]}, "structure_after_r2scan": {"lattice_angstrom": [[9.567, 5.524, 0.0], [-9.567, 5.524, 0.0], [0.0, 0.0, 46.485]], "sites_fractional": [["Ga", 0.9961, 0.4939, 0.6046], ["Ga", 0.172, 0.8336, 0.6048], ["Ga", 0.0031, 0.9989, 0.6049], ["Ga", 0.1667, 0.3319, 0.6044], ["Ga", 0.3301, 0.6659, 0.6037], ["Ga", 0.3311, 0.1647, 0.6052], ["Ga", 0.4979, 0.5003, 0.6063], ["Ga", 0.6638, 0.8308, 0.5997], ["Ga", 0.503, 0.0078, 0.603], ["Ga", 0.6623, 0.338, 0.6063], ["Ga", 0.8335, 0.6697, 0.6012], ["Ga", 0.833, 0.1687, 0.6011], ["N", 0.1621, 0.6624, 0.5904], ["N", 0.333, 0.0004, 0.5896], ["N", 0.1656, 0.1664, 0.5901], ["N", 0.3329, 0.5005, 0.5906], ["N", 0.499, 0.835, 0.5902], ["N", 0.4964, 0.3346, 0.5907], ["N", 0.6619, 0.6648, 0.5891], ["N", 0.833, 0.9981, 0.5909], ["N", 0.6686, 0.1748, 0.5895], ["N", 0.8321, 0.4996, 0.5905], ["N", 0.0051, 0.8351, 0.5896], ["N", 0.0025, 0.3329, 0.5892], ["Ga", 0.1653, 0.666, 0.5483], ["Ga", 0.3325, 0.0004, 0.5481], ["Ga", 0.1672, 0.1671, 0.5484], ["Ga", 0.3335, 0.4996, 0.5485], ["Ga", 0.4988, 0.8336, 0.5476], ["Ga", 0.4994, 0.3333, 0.5488], ["Ga", 0.6651, 0.6649, 0.5472], ["Ga", 0.8346, 0.0002, 0.5477], ["Ga", 0.6664, 0.1687, 0.5478], ["Ga", 0.8328, 0.4987, 0.5483], ["Ga", 0.0018, 0.8342, 0.548], ["Ga", 0.0017, 0.3343, 0.5476], ["N", 0.0, 0.5, 0.5339], ["N", 0.1667, 0.8333, 0.5339], ["N", 0.0, 0.0, 0.5339], ["N", 0.1667, 0.3333, 0.5339], ["N", 0.3333, 0.6667, 0.5339], ["N", 0.3333, 0.1667, 0.5339], ["N", 0.5, 0.5, 0.5339], ["N", 0.6667, 0.8333, 0.5339], ["N", 0.5, 0.0, 0.5339], ["N", 0.6667, 0.3333, 0.5339], ["N", 0.8333, 0.6667, 0.5339], ["N", 0.8333, 0.1667, 0.5339], ["Ga", 0.0, 0.5, 0.4918], ["Ga", 0.1667, 0.8333, 0.4918], ["Ga", 0.0, 0.0, 0.4918], ["Ga", 0.1667, 0.3333, 0.4918], ["Ga", 0.3333, 0.6667, 0.4918], ["Ga", 0.3333, 0.1667, 0.4918], ["Ga", 0.5, 0.5, 0.4918], ["Ga", 0.6667, 0.8333, 0.4918], ["Ga", 0.5, 0.0, 0.4918], ["Ga", 0.6667, 0.3333, 0.4918], ["Ga", 0.8333, 0.6667, 0.4918], ["Ga", 0.8333, 0.1667, 0.4918], ["N", 0.1667, 0.6667, 0.4781], ["N", 0.3333, 1.0, 0.4781], ["N", 0.1667, 0.1667, 0.4781], ["N", 0.3333, 0.5, 0.4781], ["N", 0.5, 0.8333, 0.4781], ["N", 0.5, 0.3333, 0.4781], ["N", 0.6667, 0.6667, 0.4781], ["N", 0.8333, 1.0, 0.4781], ["N", 0.6667, 0.1667, 0.4781], ["N", 0.8333, 0.5, 0.4781], ["N", 0.0, 0.8333, 0.4781], ["N", 1.0, 0.3333, 0.4781], ["Ga", 0.1667, 0.6667, 0.436], ["Ga", 0.3333, 1.0, 0.436], ["Ga", 0.1667, 0.1667, 0.436], ["Ga", 0.3333, 0.5, 0.436], ["Ga", 0.5, 0.8333, 0.436], ["Ga", 0.5, 0.3333, 0.436], ["Ga", 0.6667, 0.6667, 0.436], ["Ga", 0.8333, 1.0, 0.436], ["Ga", 0.6667, 0.1667, 0.436], ["Ga", 0.8333, 0.5, 0.436], ["Ga", 0.0, 0.8333, 0.436], ["Ga", 1.0, 0.3333, 0.436], ["N", 0.0, 0.5, 0.4222], ["N", 0.1667, 0.8333, 0.4222], ["N", 0.0, 0.0, 0.4222], ["N", 0.1667, 0.3333, 0.4222], ["N", 0.3333, 0.6667, 0.4222], ["N", 0.3333, 0.1667, 0.4222], ["N", 0.5, 0.5, 0.4222], ["N", 0.6667, 0.8333, 0.4222], ["N", 0.5, 0.0, 0.4222], ["N", 0.6667, 0.3333, 0.4222], ["N", 0.8333, 0.6667, 0.4222], ["N", 0.8333, 0.1667, 0.4222], ["Ga", 0.0, 0.5, 0.3801], ["Ga", 0.1667, 0.8333, 0.3801], ["Ga", 0.0, 0.0, 0.3801], ["Ga", 0.1667, 0.3333, 0.3801], ["Ga", 0.3333, 0.6667, 0.3801], ["Ga", 0.3333, 0.1667, 0.3801], ["Ga", 0.5, 0.5, 0.3801], ["Ga", 0.6667, 0.8333, 0.3801], ["Ga", 0.5, 0.0, 0.3801], ["Ga", 0.6667, 0.3333, 0.3801], ["Ga", 0.8333, 0.6667, 0.3801], ["Ga", 0.8333, 0.1667, 0.3801], ["N", 0.1667, 0.6667, 0.3663], ["N", 0.3333, 1.0, 0.3663], ["N", 0.1667, 0.1667, 0.3663], ["N", 0.3333, 0.5, 0.3663], ["N", 0.5, 0.8333, 0.3663], ["N", 0.5, 0.3333, 0.3663], ["N", 0.6667, 0.6667, 0.3663], ["N", 0.8333, 1.0, 0.3663], ["N", 0.6667, 0.1667, 0.3663], ["N", 0.8333, 0.5, 0.3663], ["N", 0.0, 0.8333, 0.3663], ["N", 1.0, 0.3333, 0.3663], ["H", 0.3333, 1.0, 0.3444], ["H", 0.1667, 0.1667, 0.3444], ["H", 0.3333, 0.5, 0.3444], ["H", 0.5, 0.8333, 0.3444], ["H", 0.6667, 0.6667, 0.3444], ["H", 0.6667, 0.1667, 0.3444], ["H", 0.8333, 0.5, 0.3444], ["H", 0.0, 0.8333, 0.3444], ["H", 1.0, 0.3333, 0.3444], ["Ga", 0.0002, 0.5004, 0.0005], ["Ga", 0.1669, 0.8317, 0.0011], ["Ga", 0.0013, 0.0013, 0.0003], ["Ga", 0.1685, 0.3319, 0.001], ["Ga", 0.3352, 0.6662, 0.0017], ["Ga", 0.3363, 0.1661, 1.0], ["Ga", 0.5001, 0.4965, 0.998], ["Ga", 0.6701, 0.8325, 0.0005], ["Ga", 0.5018, 0.0004, 0.9996], ["Ga", 0.6666, 0.3345, 0.9978], ["Ga", 0.8303, 0.6697, 0.0], ["Ga", 0.8348, 0.1667, 0.999], ["N", 0.1664, 0.6655, 0.0147], ["N", 0.3351, 0.9989, 0.0138], ["N", 0.17, 0.1663, 0.0142], ["N", 0.3364, 0.499, 0.0138], ["N", 0.5043, 0.8353, 0.0135], ["N", 0.5021, 0.3322, 0.0134], ["N", 0.6633, 0.6638, 0.0138], ["N", 0.8344, 0.0012, 0.0138], ["N", 0.6686, 0.169, 0.0126], ["N", 0.832, 0.5021, 0.0125], ["N", 0.9989, 0.8325, 0.0137], ["N", 0.0004, 0.333, 0.0136], ["Ga", 0.1664, 0.6664, 0.0562], ["Ga", 0.3339, 0.0002, 0.0558], ["Ga", 0.1675, 0.1667, 0.0559], ["Ga", 0.3344, 0.4996, 0.0557], ["Ga", 0.501, 0.8341, 0.0557], ["Ga", 0.5006, 0.3335, 0.0553], ["Ga", 0.6657, 0.6657, 0.0558], ["Ga", 0.8336, 0.0006, 0.0557], ["Ga", 0.6671, 0.1675, 0.0551], ["Ga", 0.8326, 0.5001, 0.0552], ["Ga", 0.9996, 0.8332, 0.0558], ["Ga", 0.9999, 0.3331, 0.0557], ["N", 0.0, 0.5, 0.0696], ["N", 0.1667, 0.8333, 0.0696], ["N", 0.0, 0.0, 0.0696], ["N", 0.1667, 0.3333, 0.0696], ["N", 0.3333, 0.6667, 0.0696], ["N", 0.3333, 0.1667, 0.0696], ["N", 0.5, 0.5, 0.0696], ["N", 0.6667, 0.8333, 0.0696], ["N", 0.5, 0.0, 0.0696], ["N", 0.6667, 0.3333, 0.0696], ["N", 0.8333, 0.6667, 0.0696], ["N", 0.8333, 0.1667, 0.0696], ["Ga", 0.0, 0.5, 0.1117], ["Ga", 0.1667, 0.8333, 0.1117], ["Ga", 0.0, 0.0, 0.1117], ["Ga", 0.1667, 0.3333, 0.1117], ["Ga", 0.3333, 0.6667, 0.1117], ["Ga", 0.3333, 0.1667, 0.1117], ["Ga", 0.5, 0.5, 0.1117], ["Ga", 0.6667, 0.8333, 0.1117], ["Ga", 0.5, 0.0, 0.1117], ["Ga", 0.6667, 0.3333, 0.1117], ["Ga", 0.8333, 0.6667, 0.1117], ["Ga", 0.8333, 0.1667, 0.1117], ["N", 0.1667, 0.6667, 0.1255], ["N", 0.3333, 1.0, 0.1255], ["N", 0.1667, 0.1667, 0.1255], ["N", 0.3333, 0.5, 0.1255], ["N", 0.5, 0.8333, 0.1255], ["N", 0.5, 0.3333, 0.1255], ["N", 0.6667, 0.6667, 0.1255], ["N", 0.8333, 1.0, 0.1255], ["N", 0.6667, 0.1667, 0.1255], ["N", 0.8333, 0.5, 0.1255], ["N", 0.0, 0.8333, 0.1255], ["N", 1.0, 0.3333, 0.1255], ["Ga", 0.1667, 0.6667, 0.1676], ["Ga", 0.3333, 1.0, 0.1676], ["Ga", 0.1667, 0.1667, 0.1676], ["Ga", 0.3333, 0.5, 0.1676], ["Ga", 0.5, 0.8333, 0.1676], ["Ga", 0.5, 0.3333, 0.1676], ["Ga", 0.6667, 0.6667, 0.1676], ["Ga", 0.8333, 1.0, 0.1676], ["Ga", 0.6667, 0.1667, 0.1676], ["Ga", 0.8333, 0.5, 0.1676], ["Ga", 0.0, 0.8333, 0.1676], ["Ga", 1.0, 0.3333, 0.1676], ["N", 0.0, 0.5, 0.1814], ["N", 0.1667, 0.8333, 0.1814], ["N", 0.0, 0.0, 0.1814], ["N", 0.1667, 0.3333, 0.1814], ["N", 0.3333, 0.6667, 0.1814], ["N", 0.3333, 0.1667, 0.1814], ["N", 0.5, 0.5, 0.1814], ["N", 0.6667, 0.8333, 0.1814], ["N", 0.5, 0.0, 0.1814], ["N", 0.6667, 0.3333, 0.1814], ["N", 0.8333, 0.6667, 0.1814], ["N", 0.8333, 0.1667, 0.1814], ["Ga", 0.0, 0.5, 0.2235], ["Ga", 0.1667, 0.8333, 0.2235], ["Ga", 0.0, 0.0, 0.2235], ["Ga", 0.1667, 0.3333, 0.2235], ["Ga", 0.3333, 0.6667, 0.2235], ["Ga", 0.3333, 0.1667, 0.2235], ["Ga", 0.5, 0.5, 0.2235], ["Ga", 0.6667, 0.8333, 0.2235], ["Ga", 0.5, 0.0, 0.2235], ["Ga", 0.6667, 0.3333, 0.2235], ["Ga", 0.8333, 0.6667, 0.2235], ["Ga", 0.8333, 0.1667, 0.2235], ["N", 0.1667, 0.6667, 0.2373], ["N", 0.3333, 1.0, 0.2373], ["N", 0.1667, 0.1667, 0.2373], ["N", 0.3333, 0.5, 0.2373], ["N", 0.5, 0.8333, 0.2373], ["N", 0.5, 0.3333, 0.2373], ["N", 0.6667, 0.6667, 0.2373], ["N", 0.8333, 1.0, 0.2373], ["N", 0.6667, 0.1667, 0.2373], ["N", 0.8333, 0.5, 0.2373], ["N", 0.0, 0.8333, 0.2373], ["N", 1.0, 0.3333, 0.2373], ["H", 0.3333, 1.0, 0.2592], ["H", 0.1667, 0.1667, 0.2592], ["H", 0.3333, 0.5, 0.2592], ["H", 0.5, 0.8333, 0.2592], ["H", 0.6667, 0.6667, 0.2592], ["H", 0.6667, 0.1667, 0.2592], ["H", 0.8333, 0.5, 0.2592], ["H", 0.0, 0.8333, 0.2592], ["H", 1.0, 0.3333, 0.2592], ["Sc", 0.2578, 0.23, 0.833], ["Sc", 0.0013, 0.1581, 0.9334], ["O", 0.0382, 0.8862, 0.702], ["O", 0.8133, 0.6559, 0.7648], ["B", 0.2044, 0.8976, 0.8925], ["Sc", 0.6052, 0.8018, 0.7051], ["O", 0.5852, 0.869, 0.6657], ["O", 0.8068, 0.4137, 0.7915], ["O", 0.3239, 0.6656, 0.9628], ["O", 0.3916, 0.8092, 0.7081], ["O", 0.605, 0.2098, 0.7479], ["Sc", 0.4659, 0.6687, 0.8896], ["O", 0.1887, 0.9077, 0.7604], ["B", 0.5126, 0.354, 0.8806], ["B", 0.4135, 0.4434, 0.7781], ["O", 0.0344, 0.0457, 0.8543], ["O", 0.8254, 0.7011, 0.6389], ["O", 0.6696, 0.3344, 0.957], ["Sc", 0.7755, 0.809, 0.7732], ["O", 0.0586, 0.7198, 0.8141], ["Sc", 0.0604, 0.8884, 0.8335], ["O", 0.3443, 0.1615, 0.9597], ["O", 0.0229, 0.9966, 0.644], ["O", 0.0136, 0.3425, 0.9139], ["O", 0.7349, 0.721, 0.6981], ["Sc", 0.9849, 0.606, 0.7769], ["O", 0.3115, 0.4825, 0.911], ["Sc", 0.3432, 0.8204, 0.9366], ["B", 0.8822, 0.3099, 0.6544], ["B", 0.8888, 0.3515, 0.7964], ["Sc", 0.8554, 0.5625, 0.8678], ["O", 0.1113, 0.2089, 0.7923], ["O", 0.3448, 0.5086, 0.7636], ["O", 0.671, 0.1636, 0.9151], ["O", 0.6448, 0.3644, 0.6454], ["O", 0.837, 0.1649, 0.9588], ["O", 0.8509, 0.5163, 0.9131], ["Sc", 0.9616, 0.4863, 0.6969], ["Sc", 0.1933, 0.4314, 0.8006], ["Sc", 0.9503, 0.1249, 0.8219], ["O", 0.6798, 0.0091, 0.7137], ["O", 0.3215, 0.9788, 0.9109], ["O", 0.4884, 0.3155, 0.9111], ["Sc", 0.1617, 0.1695, 0.6677], ["Sc", 0.6634, 0.4968, 0.9283], ["B", 0.2569, 0.8351, 0.7611], ["O", 0.8927, 0.7504, 0.8608], ["O", 0.623, 0.7536, 0.8609], ["O", 0.2076, 0.8681, 0.8645], ["O", 0.0211, 0.5308, 0.8603], ["Sc", 0.4499, 0.4316, 0.7203], ["O", 0.1821, 0.6907, 0.7545], ["O", 0.1776, 0.3338, 0.6445], ["O", 0.3744, 0.4053, 0.8058], ["Sc", 0.007, 0.8142, 0.661], ["Sc", 0.1116, 0.0347, 0.7766], ["O", 0.1826, 0.8283, 0.6447], ["O", 0.4082, 0.2912, 0.8624], ["Sc", 0.6923, 0.561, 0.6674], ["O", 0.1718, 0.6591, 0.9176], ["O", 0.6456, 0.4631, 0.8773], ["O", 0.8083, 0.6829, 0.9589], ["O", 0.1647, 0.8315, 0.9613], ["Sc", 0.3208, 0.5132, 0.665], ["Sc", 0.3314, 0.3361, 0.9344], ["O", 0.3022, 0.6309, 0.8669], ["Sc", 0.6895, 0.3998, 0.7555], ["Sc", 0.1756, 0.5017, 0.94], ["Sc", 0.1351, 0.4453, 0.876], ["Sc", 0.6753, 0.9903, 0.9306], ["O", 0.5057, 0.4756, 0.9588], ["O", 0.1563, 0.5165, 0.6962], ["O", 0.5028, 0.4173, 0.7625], ["O", 0.9082, 0.6234, 0.6834], ["O", 0.7714, 0.9684, 0.8419], ["O", 0.1352, 0.3326, 0.8419], ["Sc", 0.8775, 0.7025, 0.7215], ["Sc", 0.8538, 0.905, 0.8747], ["O", 0.939, 0.9278, 0.8009], ["Sc", 0.286, 0.6244, 0.7262], ["O", 0.5079, 0.0286, 0.6414], ["O", 0.3255, 0.6695, 0.6432], ["O", 0.9629, 0.4413, 0.6436], ["O", 0.4273, 0.5845, 0.7033], ["Sc", 0.4822, 0.2412, 0.6734], ["O", 0.9402, 0.9282, 0.7426], ["O", 0.1726, 0.3331, 0.9611], ["O", 0.0501, 0.1068, 0.7053], ["O", 0.6254, 0.7904, 0.8086], ["O", 0.68, 0.6889, 0.9195], ["O", 0.9957, 0.4991, 0.9604], ["O", 0.3344, 0.2862, 0.6929], ["O", 0.5021, 0.5248, 0.6459], ["Sc", 0.838, 0.3302, 0.9328], ["O", 0.0257, 0.4425, 0.7867], ["O", 0.5008, 0.8333, 0.9131], ["O", 0.8933, 0.5184, 0.735], ["O", 0.5961, 0.7712, 0.752], ["O", 0.8418, 0.0085, 0.91], ["O", 0.2908, 0.6436, 0.8093], ["B", 0.7269, 0.7397, 0.9464], ["O", 0.8332, 0.1825, 0.6407], ["Sc", 0.5046, 0.1551, 0.9331], ["Sc", 0.3817, 0.8549, 0.6653], ["B", 0.6653, 0.8347, 0.8365], ["Sc", 0.1925, 0.6944, 0.8404], ["O", 0.6087, 0.4255, 0.7031], ["Sc", 0.1661, 0.0071, 0.9389], ["Sc", 0.525, 0.0249, 0.7316], ["O", 0.0775, 0.8502, 0.9076], ["O", 0.0148, 0.0138, 0.9613], ["O", 0.2202, 0.0557, 0.8132], ["O", 0.8367, 0.2921, 0.6824], ["O", 0.6939, 0.8296, 0.9604], ["O", 0.3997, 0.8879, 0.7668], ["B", 0.0092, 0.9812, 0.716], ["Sc", 0.4588, 0.7484, 0.7836], ["O", 0.3232, 0.1644, 0.6445], ["Sc", 0.6701, 0.0744, 0.6736], ["Sc", 0.0175, 0.6737, 0.9343], ["O", 0.1703, 0.1641, 0.9169], ["O", 0.4961, 0.0829, 0.6919], ["O", 0.8554, 0.2307, 0.8094], ["O", 0.5022, 0.9961, 0.9592]]}, "definitions": "The barrier for holes is the channel's valence edge less the insulator's, and that for electrons is the insulator's conduction edge less the channel's. By our own rule, the glass's valence edge passes over one filled level for every 20 anions, which in oxides usually puts it 0.2 to 0.7 eV under the highest, and with nitrogen can put it further. Its conduction edge passes over up to as many empty levels that are spread over fewer than ten atoms.", "run_times": ["r²SCAN and HSE06 on the channel's crystal (4 atoms): 11 s on 16 vCPUs (Intel Xeon).", "melt, quench and vibrations of the glass with PET-MAD, 6 runs (110 atoms): 2,205 to 3,128 s each on 4 vCPUs (AMD EPYC).", "r²SCAN relaxation of the glass in the DFT code, 6 runs (110 atoms): 104 to 653 s each on 16 vCPUs (AMD EPYC, Intel Xeon).", "levels of the glass in the DFT code, once with HSE06 and twice with dielectric-dependent PBE0, 6 runs (110 atoms): 317 to 787 s each on 16 vCPUs (AMD EPYC, Intel Xeon).", "melt and quench of the insulator on the channel with PET-MAD, 10 runs (292 atoms): 1,120 to 2,130 s each on 16 vCPUs (AMD EPYC, Intel Xeon).", "r²SCAN relaxation of the stack in the DFT code, 10 runs (382 atoms): 392 to 1,082 s each on 16 vCPUs (AMD EPYC, Intel Xeon)."]}